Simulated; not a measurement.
{"formula": "BaPd2Au10", "space_group": "Fmmm", "property": "Mössbauer parameters", "of": {"nucleus": "197Au"}, "method": {"name": "r²SCAN", "program": "dft", "known_error": "Those of linear gold(I) were 11 to 38% too small, and those of square-planar gold(III) up to 1.9 mm/s off, most of all where the measured one is near zero."}, "notes": ["Spin–orbit coupling is left out, which can move the gradients at and beside Au. In our tests it moved some heavy elements' by next to nothing, and Bi's in Bi₂Se₃ by over half.", "Where the asymmetry is near 1, the signs and Vzz's axis say little."], "structure": {"cell": {"a": 5.682, "b": 13.159, "c": 13.384}, "sites": [["Ba", "4a", 0, 0, 0], ["Pd", "8d", 0.25, 0, 0.25], ["Au", "8e", 0.25, 0.25, 0], ["Au", "16m", 0, 0.1097, 0.3874], ["Au", "16m", 0, 0.1715, 0.1773]], "relaxed_in": "r²SCAN", "starting_structure": "a calculated one from the Alexandria database"}, "values": {"sites": {"Au1": {"isomer_shift_mm_per_s": null, "quadrupole_splitting_mm_per_s": 2.35, "Vzz_1e21_V_per_m2": 19.8, "asymmetry": 0.87, "Vzz_axis": "at 68° to its shortest bond (to Au)"}, "Au2": {"isomer_shift_mm_per_s": null, "quadrupole_splitting_mm_per_s": -2.28, "Vzz_1e21_V_per_m2": -21.5, "asymmetry": 0.02, "Vzz_axis": "at 32° to its shortest bond (to Pd)"}, "Au3": {"isomer_shift_mm_per_s": null, "quadrupole_splitting_mm_per_s": -1.44, "Vzz_1e21_V_per_m2": -12.3, "asymmetry": 0.8, "Vzz_axis": "at 35° to its shortest bond (to Pd)"}}}, "ground_state": {"method": "r²SCAN", "program": "dft", "energy_above_hull_meV_per_atom": 25, "magnetic_order": "none"}, "notes_on_the_results": {"notes": ["The parameters are for atoms at rest. Velocities are for the γ ray of 77.3 keV. The splitting has the sign of eQVzz, for the ground level's tabulated quadrupole moment Q of +547 mb (Stone, IAEA, INDC(NDS)-0833, 2021). A site's number counts its element's sites in the structure's order.", "At Au1 the isomer shift comes out as +0.51 mm/s.", "At Au2 the isomer shift comes out as +1.07 mm/s.", "At Au3 the isomer shift comes out as +0.50 mm/s.", "By Löwdin's projections in the DFT code, Au1's d orbitals hold 9.73 electrons, and dxy + dx²−y² − (dxz + dyz)/2 − dz² is −0.01, with z along the axis of Vzz; Au2's d orbitals hold 9.74 electrons, and dxy + dx²−y² − (dxz + dyz)/2 − dz² is +0.04, with z along the axis of Vzz; Au3's d orbitals hold 9.79 electrons, and dxy + dx²−y² − (dxz + dyz)/2 − dz² is +0.02, with z along the axis of Vzz. These counts move charge from anions to cations, so they compare only between sites with like neighbours, and to about 0.03 electron. A positive imbalance makes Vzz more positive, but uneven p orbitals, which aren't counted, often outweigh it.", "The isomer shift is against a source in Pt, from the density at the nucleus by a straight line that is fitted to the measured shifts of 12 sites. It misses those by nearly a fifth of their range, so the shift isn't given as a value."]}, "run_times": {"this_property": ["r²SCAN single point with electric field gradients (13 atoms, 768 k-points): 75 s on 4 vCPUs (Intel Xeon).", "r²SCAN single point with electric field gradients on a coarser k-mesh as a check (13 atoms, 360 k-points): 73 s on 4 vCPUs (Intel Xeon).", "r²SCAN single point (13 atoms, 360 k-points): 14 s on 16 vCPUs (AMD EPYC).", "Together these used 14 vCPU-minutes."]}}